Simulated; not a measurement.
{"formula": "LuFePoO6", "space_group": "P-31c", "property": "Bader charges", "method": {"name": "r²SCAN+U (U = 2.5 eV on Fe), with Bader's analysis of the density", "program": "our DFT code", "known_error": "In our tests on over 100 crystals, our DFT code's and VASP's mean charges of an element differed by 0.01 e in the median, and by about 0.3 e at most, in perchlorates, where our DFT code's match a calculation with all the electrons."}, "notes": ["A Bader charge is not an oxidation state: in a salt it's usually smaller, and in an alloy it also counts how the atoms share the space.", "Our own script averages the atoms' charges, and gives any maximum of the density on a bond between two like atoms of a non-metal or metalloid to those atoms.", "The values leave out spin–orbit coupling.", "The remaining notes are on the crystal's structure and ground state.", "Nearly all the compounds of Po from which the hull is built are copies of like elements' compounds, so a missing competing phase is likelier than usual.", "In our tests on oxides, the gap in r²SCAN with a U missed measured ones by 0.5 eV on average, and was about as often too wide as too narrow.", "r²SCAN+U can choose the wrong magnetic order, or give one to a crystal that really has none."], "structure": {"cell": {"a": 5.266, "c": 9.554}, "sites": [["Lu", "2b", 0, 0, 0], ["Fe", "2c", "1/3", "2/3", 0.25], ["Po", "2d", "2/3", "1/3", 0.25], ["O", "12i", -0.0021, 0.3506, 0.6342]], "relaxed_in": "r²SCAN+U (U = 2.5 eV on Fe)", "starting_structure": "a guess, made by putting other elements into another crystal's structure, with its cell estimated from like compounds, by learned potentials and a fit to DFT's volumes"}, "values": {"mean_charges_e": {"Lu": 2.31, "Fe": 1.94, "Po": 3.02, "O": -1.21}, "mean_basin_volumes_Å3": {"Lu": 12.3, "Fe": 7.6, "Po": 11.6, "O": 13.9}}, "ground_state": {"method": "r²SCAN+U", "program": "our DFT code", "energy_above_hull_meV_per_atom": 70, "magnetic_order": "antiferromagnetic"}, "run_times": {"this_property": ["Our DFT code, r²SCAN+U single point with Bader charges (36 atoms, 96 k-points, spin-polarised): 72 s on 16 vCPUs (Intel Xeon)."]}}